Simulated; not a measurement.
{"formula": "Cs2HfF6", "space_group": "P-3m1", "property": "relaxed structure and ground state", "method": {"name": "rVV10", "program": "VASP 6.6.1", "in_general": "The crystal is relaxed with density functional theory in VASP, a plane-wave PAW code, using rVV10, a nonlocal van der Waals functional, with spin. DFT starts from a learned potential's guess (PET-MAD or PET-OMat) where that lies near the starting structure, and from the starting structure too where the guess goes far. A few collinear magnetic orders are tried wherever a moment survives, and the relaxation keeps the starting symmetry unless such an order lowers it. All this is at 0 K, for perfectly ordered crystals, without zero-point energy, spin–orbit coupling or a Hubbard U. VASP gives the energies, forces and stresses, and our own optimiser moves the atoms and the cell, with the stress corrected for the finite cutoff."}, "values": {"volume_Å3_per_atom": 19.26, "density_g_per_cm3": 5.35, "formation_energy_eV_per_atom": -3.601, "band_gap_eV": 7.12, "least_direct_gap_eV": 7.12, "magnetic_order": "none"}, "structure": {"cell": {"a": 6.37, "c": 4.934}, "sites": [["Cs", "2d", "1/3", "2/3", 0.3025], ["Hf", "1a", 0, 0, 0], ["F", "6i", 0.1537, 0.8463, 0.7734]], "relaxed_in": "rVV10", "starting_structure": "a measured one from the Crystallography Open Database", "before_relaxation": {"space_group": "P-3m1", "cell": {"a": 6.39, "c": 5}, "sites": [["Cs", "2d", "1/3", "2/3", 0.308], ["Hf", "1a", 0, 0, 0], ["F", "6i", 0.16, 0.84, 0.802]]}}, "measured": ["Measured at an unlisted temperature: a = 6.390 Å and c = 5.000 Å (Bode and Teufer, Zeitschrift für anorganische und allgemeine Chemie 283, 18, 1956; COD 1534289). The relaxed volume is 1.9% smaller. In the measured cell, the relaxed fractional coordinates put every atom within 0.16 Å of its measured place."], "notes_on_the_results": {"notes": ["Relaxed Cs₂HfF₆: space group P-3m1, 9 atoms in the primitive cell, 19.26 Å³ per atom, 5.35 g/cm³", "Neighbours: Cs has 12 F (3 at 3.05, 6 at 3.21 and 3 at 3.28 Å) [CsF₁₂ anticuboctahedron]. Hf has 6 F at 2.03 Å [HfF₆ octahedron]. F has 1 Hf at 2.03 Å and 4 Cs (1 at 3.05, 2 at 3.21 and 1 at 3.28 Å). The shortest Cs–Hf distance is 3.97 Å.", "DFT ends in this structure both from the starting structure and from a learned potential's guess.", "Formation energy: −3.601 eV per atom, from bcc Cs (space group Im-3m), hcp Hf (space group P6_3/mmc) and F₂ molecules.", "Magnetism: no moments survive from a start with parallel spins.", "Band gap (rVV10): 7.12 eV, direct, at Γ."]}, "run_times": {"this_calculation": ["VASP, rVV10 single point, 3 runs (9 atoms): from 42 s (36 k-points, spin-polarised, light settings) to 66 s (150 k-points) on 16 vCPUs, summing to 2.8 min.", "The learned potential PET-OMat, finite-difference Hessian to precondition DFT's relaxation, 2 runs (9 atoms): 8 to 10 s each on 4 vCPUs (Intel Xeon).", "VASP, rVV10 relaxation, 2 runs (9 atoms, 36 k-points): 96 s (3 steps) and 2.0 min (4 steps) on 16 vCPUs.", "VASP, rVV10 single point with band energies, 2 runs (9 atoms, 60 k-points): 39 s (bands at 4 k-points) and 83 s (bands at 72 k-points) on 16 vCPUs (AMD EPYC).", "Together these used 2.3 vCPU-hours."]}}